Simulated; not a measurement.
{"formula": "PtAlTeO6", "space_group": "P4_2nm", "property": "Bader charges", "method": {"name": "r²SCAN, with Bader's analysis of the density", "program": "our DFT code", "known_error": "In our tests on over 100 crystals, our DFT code's and VASP's mean charges of an element differed by 0.01 e in the median, and by about 0.3 e at most, in perchlorates, where our DFT code's match a calculation with all the electrons."}, "notes": ["A Bader charge is not an oxidation state: in a salt it's usually smaller, and in an alloy it also counts how the atoms share the space.", "Our own script averages the atoms' charges, and gives any maximum of the density on a bond between two like atoms of a non-metal or metalloid to those atoms.", "Electrons between the atoms, as in an electride, count as an atom's unless the density has a maximum there.", "The values leave out spin–orbit coupling."], "structure": {"cell": {"a": 4.611, "c": 9.218}, "sites": [["Pt", "2a", 0, 0, 0], ["Al", "2a", 0, 0, 0.3334], ["Te", "2a", 0, 0, 0.6658], ["O", "4c", 0.187, 0.187, 0.1752], ["O", "4c", 0.1897, 0.1897, 0.4941], ["O", "4c", 0.2007, 0.2007, 0.8336]], "relaxed_in": "r²SCAN", "starting_structure": "a calculated one from the Alexandria database"}, "values": {"mean_charges_e": {"Pt": 1.64, "Al": 2.59, "Te": 2.96, "O": -1.2}, "mean_basin_volumes_Å3": {"Pt": 12.6, "Al": 3.4, "Te": 10.6, "O": 11.9}}, "ground_state": {"method": "r²SCAN", "program": "our DFT code", "energy_above_hull_meV_per_atom": 127, "magnetic_order": "none"}, "run_times": {"this_property": ["Our DFT code, r²SCAN single point with Bader charges (18 atoms, 486 k-points): 50 s on 4 vCPUs (AMD EPYC)."]}}